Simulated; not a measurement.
{"formula": "CsKTcF6", "space_group": "P-31c", "property": "magnetic ordering temperature, exchange couplings and magnons", "method": {"name": "r²SCAN fit to collinear orders' energies, with a classical Monte Carlo", "program": "The DFT code and UppASD 6.0.2", "known_error": "On insulators in our tests, it came within a quarter of the measured ordering temperature for 8 of 17, and was mostly too high."}, "notes": ["These values belong to the calculated collinear order, which may well not be the real one, and another order would have others.", "The couplings are from the energies of collinear orders, with the relaxed crystal held. 10 runs were made, in cells of up to 36 atoms. The k-meshes have 12 to 32 points.", "The remaining notes are on the crystal's structure and ground state.", "r²SCAN can choose the wrong magnetic order, or give one to a crystal that really has none."], "caution": "The crystal's structure or ground state is in some doubt; see the notes after the results.", "values": {"curie_temperature_K": null}, "structure": {"cell": {"a": 6.364, "c": 11.454}, "sites": [["Cs", "2b", 0, 0, 0], ["K", "2c", "1/3", "2/3", 0.25], ["Tc", "2d", "2/3", "1/3", 0.25], ["F", "12i", 0.0792, 0.4168, 0.6539]], "relaxed_in": "r²SCAN", "starting_structure": "a calculated one from the Alexandria database"}, "ground_state": {"method": "r²SCAN", "program": "dft", "energy_above_hull_meV_per_atom": 42, "magnetic_order": "ferromagnetic", "kind_of_order_is_decided_in_this_method": false}, "notes_on_the_results": {"notes": ["They are fitted to E = −Σ J e·e over pairs of unit vectors, so a positive J favours parallel spins. There are 3 couplings, out to 9.3 Å, which take in those of longer bonds. The fit misses the energies by 0.00 meV per spin, where those energies span 0.04 meV per spin. The spins are Tc 3.0 μB, by the orders' net moments.", "No coupling reaches 0.01 meV, so its spins are as good as free, and there are no values.", "The remaining notes are on the crystal's structure and ground state.", "The magnetic order is undecided, since the lowest states are too close to rank with confidence.", "Without a U, the gap in r²SCAN of a compound with moments on an open d shell can be several times too narrow."]}, "run_times": {"this_property": ["r²SCAN single point, 2 runs (18 atoms, 32 k-points, spin-polarised): 19 to 23 s each on 4 vCPUs (Intel Xeon).", "r²SCAN single point, 8 runs (36 atoms, spin-polarised): from 7 s (16 k-points) to 23 s (12 k-points) on 16 vCPUs (Intel Xeon), summing to 2.0 min.", "Together these used 35 vCPU-minutes."]}}